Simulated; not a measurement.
{"formula": "Cs5Tl9", "space_group": "P-62m", "property": "orbital make-up of the electronic states", "method": {"name": "r²SCAN, with Löwdin's projections of the states", "program": "our DFT code", "known_error": "In our tests on 61 crystals, our DFT code and VASP agreed within 0.05 eV on a centre and 1 point on a share nine times in ten, but another choice of orbitals often changes a share by 10 to 60% of itself, and typically moves a centre by 0.1 eV, or by 0.3 for an early metal's d and 0.7 for a metal's p."}, "notes": ["Our DFT code projects the states on free atoms' orbitals, made orthogonal by Löwdin's method, and our own script averages over energy, so counts and shares are approximate.", "A shell's centre is the mean energy of the middle 80% of its filled states, over all its element's atoms, and its marks are the means around their 10% and 90% points. Its count includes its share of the bonds, so a formally empty shell has one too.", "Energies are from the Fermi level, and states are counted down to −17 eV. A shell may have gaps between its marks, so its centre is a mean and needn't be a level. Weight in a distant band can pull a mark far out, and the centre too.", "Densities of states are of both spins, and are converged to about 5%, except beside narrow peaks and in dips. Those at the Fermi level are averaged over about 0.1 eV, so beside a steep edge they take in its tail.", "The empty d shell of Cs isn't projected on, though those of Ca, Sr and Ba are. So the other atoms' figures take in part of that weight, and can read up to about a fifth higher than they would beside one of those three.", "The rest of the states lies in shells that aren't named, such as most elements' outer s, or in no orbital, as between the atoms. Most metals' empty p shells aren't projected on, so their neighbours' counts and shares take in part of that weight.", "These states are calculated without spin–orbit coupling, which would split Cs 5p and Tl 6p."], "structure": {"cell": {"a": 10.632, "c": 18.494}, "sites": [["Cs", "1a", 0, 0, 0], ["Cs", "2d", "1/3", "2/3", 0.5], ["Cs", "6i", 0.2741, 0, 0.1859], ["Cs", "6i", 0.6134, 0, 0.3124], ["Tl", "2e", 0, 0, 0.3566], ["Tl", "3g", 0.7896, 0, 0.5], ["Tl", "4h", "1/3", "2/3", 0.1461], ["Tl", "6i", 0.276, 0, 0.412], ["Tl", "6i", 0.6202, 0, 0.0948], ["Tl", "6j", 0.172, 0.4667, 0]], "relaxed_in": "r²SCAN", "starting_structure": "a calculated one from the Open Quantum Materials Database"}, "values": {"filled_shells": {"Cs 5p": {"electrons_per_atom": 5.9, "centre_eV": -10.69, "lower_mark_eV": -11.0, "upper_mark_eV": -10.4}, "Tl 6s": {"electrons_per_atom": 1.5, "centre_eV": -5.95, "lower_mark_eV": -8.7, "upper_mark_eV": -3.7}, "Tl 6p": {"electrons_per_atom": 1.9, "centre_eV": -2.31, "lower_mark_eV": -8.4, "upper_mark_eV": -0.4}}, "states_at_the_fermi_level_per_eV_per_atom": 0.46, "mean_states_per_eV_per_atom_in_ranges_from_the_fermi_level": {"−1.5 to 0 eV": 0.63, "−0.3 to 0 eV": 0.46, "0 to 0.3 eV": 0.38, "0 to 1.5 eV": 0.58}, "shares_at_the_fermi_level_percent": {"Tl 6p": 76, "Tl 6s": 9, "the rest": 15}, "states_at_the_fermi_level_per_eV_per_atom_of_its_element": {"Tl 6s": 0.061, "Tl 6p": 0.55}}, "ground_state": {"method": "r²SCAN", "program": "our DFT code", "energy_above_hull_meV_per_atom": 0, "magnetic_order": "none"}, "notes_on_the_results": {"notes": ["Within 1.5 eV of the Fermi level the density of states, per eV and atom and averaged over about 0.1 eV, is highest (1.00) at −0.80 eV. It stays above half of that from −1.53 to −0.63 eV, which reaches beyond those 1.5 eV. Within 1.5 eV of the Fermi level it is lowest (0.13) at −0.40 eV."]}, "run_times": {"this_property": ["Our DFT code, r²SCAN single point with density of states (42 atoms, 48 k-points, 196-point k-mesh for the density of states): 13 min on 16 vCPUs (Intel Xeon)."]}}